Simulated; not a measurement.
{"formula": "Rb2ZrTe3", "space_group": "P2_1/c", "property": "electric field gradients and quadrupole couplings", "method": {"name": "r²SCAN+rVV10", "program": "dft", "known_error": "In our tests on 74 crystals, 83 quadrupole couplings of various elements lay typically 10% from the measured ones, and within 25% four times in five, though small ones can be far off."}, "notes": ["The gradients are for atoms at rest. Vzz is the tensor's principal value of largest size. A coupling is the size of eQVzz/h, for the isotope's tabulated quadrupole moment Q (Stone, IAEA, INDC(NDS)-0833, 2021). A site's number counts its element's sites in the structure's order.", "Spin–orbit coupling is left out, which can move the gradients at and beside Te. In our tests it moved some heavy elements' by next to nothing, and Bi's in Bi₂Se₃ by over half.", "The remaining notes are on the crystal's structure and ground state.", "Without spin–orbit coupling, a narrow gap in r²SCAN+rVV10 of a compound of Sb, Te, Hg or Tl can be too wide as well as too narrow."], "caution": "Some of these results are doubtful; see the notes after them.", "values": {"sites": {"Rb1": {"Vzz_1e21_V_per_m2": 4.85, "asymmetry": 0.92, "Vzz_axis": "at 81° to its shortest bond (to Te)", "isotope": "87Rb", "quadrupole_coupling_size_MHz": 15.7, "highest_NQR_line_MHz": 8.87}, "Rb2": {"Vzz_1e21_V_per_m2": -3.83, "asymmetry": 0.52, "Vzz_axis": "at 47° to its shortest bond (to Te)", "isotope": "87Rb", "quadrupole_coupling_size_MHz": 12.4, "highest_NQR_line_MHz": 6.46}, "Zr": {"Vzz_1e21_V_per_m2": -3.14, "asymmetry": 0.3, "isotope": "91Zr", "quadrupole_coupling_size_MHz": 13.4, "highest_NQR_line_MHz": 3.94}, "Te1": {"Vzz_1e21_V_per_m2": -15.4, "asymmetry": 0.68}, "Te2": {"Vzz_1e21_V_per_m2": -15.9, "asymmetry": 0.57}, "Te3": {"Vzz_1e21_V_per_m2": 14.4, "asymmetry": 0.83}}}, "structure": {"cell": {"a": 9.951, "b": 14.031, "c": 6.978, "beta": 110.76}, "sites": [["Rb", "4e", 0.0955, 0.1289, 0.1327], ["Rb", "4e", 0.346, 0.0578, 0.6897], ["Zr", "4e", 0.2929, 0.7461, 0.3072], ["Te", "4e", 0.0865, 0.647, -0.032], ["Te", "4e", 0.2746, 0.5848, 0.5714], ["Te", "4e", 0.4775, 0.1808, 0.3074]], "relaxed_in": "r²SCAN+rVV10", "starting_structure": "a calculated one from the Materials Project"}, "ground_state": {"method": "r²SCAN+rVV10", "program": "dft", "energy_above_hull_meV_per_atom": 0, "magnetic_order": "none"}, "notes_on_the_results": {"notes": ["Where the asymmetry is near 1, Vzz's sign and axis say little.", "The remaining notes are on the crystal's structure and ground state.", "Learned potentials relaxed some other structures of this formula and put them higher, and DFT didn't calculate them, so one may still be lower."]}, "run_times": {"this_property": ["r²SCAN+rVV10 single point with electric field gradients (24 atoms, 48 k-points): 32 s on 16 vCPUs (AMD EPYC)."]}}